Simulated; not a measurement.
{"formula": "C14H15N3OS", "space_group": "P2_1", "property": "orbital make-up of the electronic states", "method": {"name": "r²SCAN+rVV10, with Löwdin's projections of the states", "program": "our DFT code", "known_error": "In our tests on 61 crystals, our DFT code and VASP agreed within 0.05 eV on a centre and 1 point on a share nine times in ten, but another choice of orbitals often changes a share by 10 to 60% of itself, and typically moves a centre by 0.1 eV, or by 0.3 for an early metal's d and 0.7 for a metal's p."}, "notes": ["Our DFT code projects the states on free atoms' orbitals, made orthogonal by Löwdin's method, and our own script averages over energy, so counts and shares are approximate.", "A shell's centre is the mean energy of the middle 80% of its filled states, over all its element's atoms, and its marks are the means around their 10% and 90% points. Its count includes its share of the bonds, so a formally empty shell has one too.", "What a shell has below the lowest energy that is counted, as in the 2s bands of N, O and F, is left out, so its count can be short.", "Energies are from the valence-band top, and states are counted down to −12 eV. A shell may have gaps between its marks, so its centre is a mean and needn't be a level. Weight in a distant band can pull a mark far out, and the centre too.", "The shares of the highest filled and the lowest empty state are means over any states that are degenerate with them. Those within 0.3 eV can differ, since a flatter band nearby can outweigh that state.", "The rest of the states lies in shells that aren't named, such as most elements' outer s, or in no orbital, as between the atoms.", "The remaining notes are on the crystal's structure and ground state.", "In a crystal of molecules, the gap in r²SCAN+rVV10 was typically 35 to 45% narrower than by G₀W₀ in our tests."], "structure": {"cell": {"a": 6.243, "b": 7.314, "c": 13.79, "beta": 102.28}, "sites": [["C", "2a", 0.0276, 0, 0.2169], ["C", "2a", 0.0365, 0.8807, 0.3814], ["C", "2a", 0.032, 0.0067, 0.4687], ["C", "2a", 0.1428, 0.0539, 0.139], ["C", "2a", 0.2165, 0.1774, 0.9826], ["C", "2a", 0.2426, 0.9488, 0.6801], ["C", "2a", 0.3297, 0.5492, 0.2671], ["C", "2a", 0.3469, 0.007, 0.1244], ["C", "2a", 0.3541, 0.0285, 0.6114], ["C", "2a", 0.3551, 0.9213, 0.7765], ["C", "2a", 0.3666, 0.0332, 0.3536], ["C", "2a", 0.3649, 0.1515, 0.4449], ["C", "2a", 0.3889, 0.0779, 0.0352], ["C", "2a", 0.4252, 0.4723, 0.1951], ["H", "2a", 0.0465, 0.4382, 0.4782], ["H", "2a", 0.0673, 0.6276, 0.5587], ["H", "2a", 0.0713, 0.9115, 0.6595], ["H", "2a", 0.1291, 0.7565, 0.4076], ["H", "2a", 0.1289, 0.345, 0.6571], ["H", "2a", 0.1586, 0.5916, 0.2489], ["H", "2a", 0.2075, 0.2523, 0.9141], ["H", "2a", 0.2721, 0.8596, 0.8299], ["H", "2a", 0.282, 0.2808, 0.4202], ["H", "2a", 0.3314, 0.4512, 0.1205], ["H", "2a", 0.429, 0.1142, 0.2994], ["H", "2a", 0.4633, 0.9243, 0.1751], ["H", "2a", 0.4733, 0.9143, 0.3745], ["H", "2a", 0.4679, 0.6825, 0.5172], ["H", "2a", 0.4583, 0.5577, 0.9882], ["O", "2a", 0.1735, 0.4769, 0.8043], ["N", "2a", 0.1455, 0.9694, 0.3106], ["N", "2a", 0.253, 0.063, 0.5144], ["N", "2a", 0.4337, 0.5765, 0.3611], ["S", "2a", -0.001, 0.6819, 0.9593]], "relaxed_in": "r²SCAN+rVV10", "starting_structure": "a measured one from the Crystallography Open Database"}, "values": {"filled_shells": {"C 2p": {"electrons_per_atom": 2.8, "centre_eV": -5.46, "lower_mark_eV": -9.5, "upper_mark_eV": -1.6}, "H 1s": {"electrons_per_atom": 0.7, "centre_eV": -6.07, "lower_mark_eV": -9.9, "upper_mark_eV": -3.6}, "O 2p": {"electrons_per_atom": 4.7, "centre_eV": -3.26, "lower_mark_eV": -6.8, "upper_mark_eV": -0.9}, "N 2p": {"electrons_per_atom": 3.4, "centre_eV": -4.6, "lower_mark_eV": -9.9, "upper_mark_eV": -0.6}, "S 3p": {"electrons_per_atom": 3.7, "centre_eV": -3.56, "lower_mark_eV": -7.4, "upper_mark_eV": -1.2}}, "shares_within_0.3_eV_of_the_valence_band_top_percent": {"N 2p": 46, "C 2p": 44, "H 1s": 6, "O 2p": 2, "the rest": 2}, "shares_within_0.3_eV_of_the_conduction_band_bottom_percent": {"C 2p": 65, "S 3p": 13, "N 2p": 8, "O 2p": 8, "H 1s": 1, "the rest": 5}, "shares_of_the_highest_filled_state_percent": {"N 2p": 47, "C 2p": 44, "H 1s": 6, "O 2p": 1, "the rest": 2}, "shares_of_the_lowest_empty_state_percent": {"C 2p": 63, "S 3p": 15, "O 2p": 8, "N 2p": 6, "H 1s": 2, "the rest": 6}}, "ground_state": {"method": "r²SCAN+rVV10", "program": "our DFT code", "energy_above_hull_meV_per_atom": 205, "magnetic_order": "none"}, "run_times": {"this_property": ["Our DFT code, r²SCAN+rVV10 single point with density of states (68 atoms, 48 k-points, 360-point k-mesh for the density of states): 3.4 min on 16 vCPUs (AMD EPYC)."]}}